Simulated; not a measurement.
{"property": "XPS core-level shifts at a defect", "host": "silicon", "formula": "Si", "space_group": "Fd-3m", "defect": "B on a site of Si next to Ga on a site of Si", "symbol": "B_Si–Ga_Si(0)", "charge": 0, "series": ["Core-level shifts of the host's atoms around a guest on a site of Si next to Ga on a site of Si in silicon"], "method": "Every value is calculated by DFT, and not measured, in the plane-wave PAW program VASP 6.6.1. The cell has 216 sites, on a lattice from r²SCAN in our DFT code, with one mean-value k-point, a cutoff of 410 eV, a finer grid for the density than usual and the PAW files B_GW, Ga_d_GW and Si_GW. The start is the lowest state of this charge in an earlier search of many sites, shapes and spins, in r²SCAN and HSE06. Its relaxation is in the meta-GGA r²SCAN, as a closed shell. That state's bonds, charges and core levels are used to choose at most three atoms, within 5.5 Å of the defect. On that structure, r²SCAN, the screened hybrid HSE06 and the GGA PBEsol give each one's binding energy as the difference of two total energies (ΔSCF), without and with a whole core hole. Its electron leaves the cell, the valence electrons relax, and the atoms and the other core electrons are held. The hole has no spin, and there is no spin–orbit coupling. Such an energy holds a constant of the PAW file, so only its shift is given, from a reference in the same supercell. Our own code aligns each cell with the perfect one by its far atoms' core levels, and takes out the potential of a charged defect's images, as Kumagai and Oba's point charges (Phys. Rev. B 89, 195205) in the crystal's calculated static permittivity. The warm-ups start from neutral atoms' density, which in a charged cell draws a harmless warning from VASP's mixer (BRMIX).", "definitions": "A positive shift is to a higher binding energy. It's that between two peaks of one sample, with one Fermi level, in the limit of few defects. A defect that moves the Fermi level also moves all the peaks together, which isn't counted. A charged defect's own potential is counted, with no screening by free carriers or by a nearby defect of the other sign. The initial-state part is from the Kohn–Sham core level in the ground state, and the screening part is the rest, which is negative where the electrons screen the hole better than at the reference. The final state is the one that an SCF with a closed shell reached, and there are no satellites, widths or intensities. Few atoms lie beside a dilute defect, so a shift doesn't show that its peak could be seen. A small v is a vacancy.", "lab_check": "This method missed its lab check, whose mark was a mean miss of 25%. On 36 shifts of a host's atom with one or two known bonds changed, r²SCAN's mean miss was 0.63 eV, or 56% of the measured shifts' mean size (59% in HSE06 and 52% in PBEsol). Of the 34 that were measured at 0.3 eV or more, it gave 33 the right sign and 1 almost no shift, but it gave the smaller shift of Si–H in silicon the wrong sign. All are lines of O, C, Si, Ge or As, so no metal's line was checked, and none was measured at a lone defect in a bulk crystal. They are of the same bond at a surface, at an interface or in a film, where its strain, screening and charge differ. Our shift was too large in 13 of the 14 where our defect was charged (mostly O–H), and too small in 15 of the 22 where it was neutral. On 6 shifts between two forms of a guest, mostly in heavily doped or implanted samples, r²SCAN's mean miss was 2.55 eV (89%), with every sign right. Most of that miss is from two shifts in SiO₂ between forms of opposite charge, which it made about 2.5 times too large.", "known_error": "In our tests in r²SCAN, a cell about twice as large moved 35 shifts at 16 charged defects by a mean 0.02 eV (1.5% of their mean size) and at most 0.08, and 12 shifts at 6 neutral ones by a mean 0.04 eV (6%) and at most 0.15, at a deep defect in silicon. A cutoff of 600 eV with harder PAW files for the light elements moved 20 shifts by a mean 0.01 eV (0.7%). Like atoms' core levels in the perfect cells differ by up to 0.04 eV, and mostly by under 0.01, so a shift of under 0.1 eV means little. Searching 61 defects again, with three times the random moves, found a lower state at 7 of their 183 stable charges (4%).", "notes": ["In the search for starts, another spin was too close to this closed shell to tell which is lower.", "In r²SCAN an atom of B_Si–Ga_Si(0) moved 0.40 Å from the start, which was HSE06's shape, so the two functionals may differ on its structure.", "With one k-point, atoms that should be alike beside a deep defect in silicon can differ in their places and shifts, and the most shifted of them is the one given. ", "In our test on one pair of gas molecules, the frozen core of this PAW file for B made the B 1s shift 7% larger than all-electron ΔSCF's in PySCF.", "In our tests on a few gas molecules, the frozen core of this PAW file for Si made Si 2p shifts about 10% larger than all-electron ΔSCF's in PySCF with bonds to F or Cl, and about 20% with bonds to O."], "lines": [{"line": "B 1s", "atom": "B1", "which": "the defect's own B", "neighbours_in_r²SCAN": "3 Si at 2.04 to 2.05 Å and 1 Ga at 2.32 Å", "against": "the line of B_Si(-1) in the same crystal", "no_value": {"r²SCAN": "With the core hole, holes spilt into the valence band."}}, {"line": "Ga 2p", "atom": "Ga2", "which": "the defect's own Ga", "neighbours_in_r²SCAN": "1 B at 2.32 Å and 3 Si at 2.41 to 2.42 Å", "against": "the line of Ga_Si(-1) in the same crystal", "no_value": {"r²SCAN": "With the core hole, holes spilt into the valence band."}}, {"line": "Si 2p", "atom": "Si6", "which": "the Si whose bonds the defect changes most, or one of several such, which is on or near a site of its own, 2.4 Å from the nearest part of the defect", "neighbours_in_r²SCAN": "3 Si at 2.34 to 2.37 Å and 1 Ga at 2.41 Å", "against": "the line of Si in the perfect crystal", "note": "With the hole the lowest empty level lies only 0.14 eV in r²SCAN and 0.12 eV in PBEsol above the highest filled one, at this k-point. So some charge may have fallen towards that hole, or another final state may lie close by, and this shift is less sure.", "shift_eV": {"r²SCAN": -0.54, "HSE06": -0.53, "PBEsol": -0.49}, "agreement_between_methods": "The three methods agree on the sign. They span 0.05 eV, or 10% of their mean size.", "parts_in_r²SCAN_eV": {"initial_state": -0.47, "screening": -0.07}, "alignment_and_images_included_in_r²SCAN_eV": -0.08, "reference_sites_in_r²SCAN": [{"neighbours": "4 Si at 2.36 Å"}]}], "structure_in_r²SCAN": {"shape": "One B lies on a 4-fold site of Si, with 3 Si at 2.04 to 2.05 Å and 1 Ga at 2.32 Å. One Ga lies on a 4-fold site of Si, with 1 B at 2.32 Å and 3 Si at 2.41 to 2.42 Å. Those two atoms are 2.32 Å apart.", "largest_force_eV_per_Å": 0.03, "triplet_above_the_closed_shell_at_this_structure_and_k_point_eV": 0.12, "nearest_and_most_shifted_atoms": {"columns": "atom, x, y and z (Å from the defect's middle), and initial-state shift (eV; B 1s, Ga 2p and Si 2p) from its own site in the perfect crystal, or for one of the defect's own atoms from its reference", "rows": ["B1 -0.674 0.663 0.674 +0.38", "Ga2 0.674 -0.663 -0.674 +0.38", "Si3 -1.772 -0.655 1.771 -0.13", "Si4 0.667 1.759 1.762 -0.07", "Si5 -1.762 1.759 -0.667 -0.07", "Si6 2.127 0.589 -2.126 -0.47", "Si7 2.125 -2.117 0.603 -0.42", "Si8 -0.603 -2.117 -2.124 -0.42", "Si9 -3.242 3.240 0.545 +0.00", "Si10 -0.544 3.240 3.242 +0.00", "Si11 -3.248 0.546 3.248 -0.04", "Si12 -0.572 -2.110 3.238 -0.12", "Si13 -3.238 -2.110 0.571 -0.12", "Si14 -3.240 0.569 -2.114 -0.10", "Si15 2.115 0.569 3.241 -0.10", "Si16 2.114 3.234 0.567 -0.12", "Si17 0.816 1.935 -3.525 -0.20", "Si18 3.526 1.935 -0.816 -0.20", "Si19 0.812 -3.519 1.935 -0.19", "Si20 -1.934 -3.520 -0.812 -0.19", "Si21 3.530 -0.814 1.940 -0.18"]}, "references": {"B_Si(-1)": "One B lies on a 4-fold site of Si, with 4 Si at 2.08 Å.", "Ga_Si(-1)": "One Ga lies on a 4-fold site of Si, with 4 Si at 2.38 Å."}, "primitive_cell_Å": ["0.0000 2.7221 -2.7221", "-2.7221 -2.7221 0.0000", "0.0000 2.7221 2.7221"], "supercell_matrix": [[-3, -6, -3], [-3, 0, 3], [-3, 0, -3]], "nearest_image_Å": 16.3}, "run_times": ["r²SCAN relaxation in VASP, with core levels and a triplet's single point, 3 runs (216 atoms): 1,297 to 21,277 s each on 16 vCPUs (AMD EPYC).", "r²SCAN relaxation of the perfect cell in VASP, with core levels (216 atoms): 643 s on 16 vCPUs (AMD EPYC).", "r²SCAN single point in VASP, and its Bader charges in critic2 (216 atoms): 1,472 s on 16 vCPUs (AMD EPYC).", "r²SCAN single points without a core hole and with each, in VASP, from a semilocal warm-up, 4 runs (216 atoms): 589 to 1,969 s each on 16 vCPUs (AMD EPYC, Intel Xeon).", "HSE06 single point without a core hole, in VASP, from a semilocal warm-up, 2 runs (216 atoms): 1,165 to 1,555 s each on 16 vCPUs (Intel Xeon).", "HSE06 single point with a core hole, in VASP, from a semilocal warm-up, 2 runs (216 atoms): 1,392 to 1,585 s each on 16 vCPUs (AMD EPYC, Intel Xeon).", "PBEsol single points without a core hole and with each, in VASP, from a semilocal warm-up, 2 runs (216 atoms): 422 to 1,005 s each on 16 vCPUs (AMD EPYC).", "PBEsol single point without a core hole, in VASP, from a semilocal warm-up (216 atoms): 143 s on 16 vCPUs (Intel Xeon)."]}